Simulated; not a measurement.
{"formula": "MgAg", "space_group": "Pm-3m", "property": "relaxed structure and ground state", "method": {"name": "BEEF-vdW", "program": "VASP 6.6.1", "in_general": "The crystal is relaxed with density functional theory in VASP, a plane-wave PAW code, using BEEF-vdW, a nonlocal van der Waals functional that was trained on molecules, solids and surfaces, with spin. DFT starts from a learned potential's guess (PET-MAD or PET-OMat) where that lies near the starting structure, and from the starting structure too where the guess goes far. A few collinear magnetic orders are tried wherever a moment survives, and the relaxation keeps the starting symmetry unless such an order lowers it. All this is at 0 K, for perfectly ordered crystals, without zero-point energy, spin–orbit coupling or a Hubbard U. VASP gives the energies, forces and stresses, and our own optimiser moves the atoms and the cell, with the stress corrected for the finite cutoff."}, "structure": {"cell": {"a": 3.371}, "sites": [["Mg", "1a", 0, 0, 0], ["Ag", "1b", 0.5, 0.5, 0.5]], "relaxed_in": "BEEF-vdW", "starting_structure": "a measured one from the Crystallography Open Database", "before_relaxation": {"space_group": "Pm-3m", "cell": {"a": 3.311}, "sites": [["Mg", "1a", 0, 0, 0], ["Ag", "1b", 0.5, 0.5, 0.5]]}}, "values": {"volume_Å3_per_atom": 19.15, "density_g_per_cm3": 5.73, "formation_energy_eV_per_atom": -0.222, "band_gap_eV": 0.0, "magnetic_order": "none"}, "measured": ["Measured at an unlisted temperature: a = 3.311 Å (Matsuo et al., Scripta Metallurgica, 1978; COD 1509456). The relaxed volume is 5.5% larger."], "notes_on_the_results": {"notes": ["Relaxed MgAg: space group Pm-3m, 2 atoms in the primitive cell, 19.15 Å³ per atom, 5.73 g/cm³", "Neighbours: Mg has 8 Ag at 2.92 Å and 6 Mg at 3.37 Å. Ag has 8 Mg at 2.92 Å and 6 Ag at 3.37 Å.", "Formation energy: −0.222 eV per atom, from hcp Mg (space group P6_3/mmc) and fcc Ag (space group Fm-3m).", "Magnetism: no moments. No lower state came from starting with parallel spins.", "Band gap (BEEF-vdW): none, so it is a metal. The density of states at the Fermi level, averaged over about 0.1 eV, is 0.29 per eV per atom."]}, "run_times": {"this_calculation": ["The learned potential PET-MAD, first guess at the structure, which DFT may not use (2 atoms): 14 s on 4 vCPUs (Intel Xeon).", "VASP, BEEF-vdW single point, 3 runs (2 atoms, light settings): from 16 s (11×11×11 k-mesh) to 35 s (128 k-points, spin-polarised) on 16 vCPUs, summing to 73 s.", "The learned potential PET-OMat, finite-difference Hessian to precondition DFT's relaxation, 2 runs (2 atoms): 7 to 8 s each on 4 vCPUs (Intel Xeon).", "VASP, BEEF-vdW relaxation, 2 runs (2 atoms): 46 s (1,372 k-points, 2 steps) and 71 s (2,916 k-points, 3 steps) on 16 vCPUs.", "VASP, BEEF-vdW single point with band energies (2 atoms, 1,024 k-points, bands at 118 k-points): 23 s on 16 vCPUs (Intel Xeon).", "Together these used 59 vCPU-minutes."]}}